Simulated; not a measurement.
{"film": "amorphous In–Zn oxide (In:Zn = 1:1)", "defect": "one added H", "method": "Plane-wave PAW DFT in VASP 6.6.1, with the potentials In_d, Ga_d_GW, Zn, O and H, at 450 eV, in a periodic amorphous cell of about 72 metal atoms, made self-consistent at the one k-point (¼, ¼, ¼). Each run begins with a rough one in PBEsol, which in a charged cell gives a BRMIX warning, as it starts from neutral atoms. Every run is a single point at a structure that r²SCAN relaxed in our DFT code, in a cell that a learned potential had quenched. A defect's structure is a minimum from a search about one site. It needn't be the lowest there, nor its charge the stable one. The cell has one defect for about 100 O, and a uniform background cancels any charge. Its O are matched to the perfect film's by the least movement, which also names any vacant site, and a distance from the defect is from the nearest of that site and its H. r²SCAN and LAK are meta-GGAs, and HSE06 is a screened hybrid. A quadrupole coupling, as NMR sees it, is C_Q = eQV_zz/h, where V_zz is the largest principal value in size of the electric field gradient at the nucleus, with the atoms at rest and no spin. η is that tensor's asymmetry, from 0 to 1, and near 1 the sign of C_Q means little. Q is 2.85783 for ²H, −25.58 for ¹⁷O, 772 for ¹¹⁵In, 107 for ⁷¹Ga and 122 for ⁶⁷Zn, in mb (Pyykkö, Mol. Phys. 116, 1328, 2018), the last good to 8%. The cores are frozen, so their polarisation is left out. The atoms described are any H, any hydroxyl's O, the nearest metal to any H on metal and, where electrons are trapped, the nearby metal or pair of metals whose spheres gain most s electrons in r²SCAN. Beside an H, those must also match the metals that hold the electrons in our DFT code. If that leaves no O or no metal, the most changed one is added, which is that within 4 Å whose 1s level the defect moves most, up or down. In, Ga and Zn count as bonded to O within 2.65, 2.35 and 2.5 Å, and to H within 2.45, 2.2 and 2.25, and H to O within 1.3.", "film's_making": "The film is modelled by 7 cubic, periodic and stoichiometric cells of 162 atoms, with no surface and no hydrogen of their own. A learned potential cooled each from a melt, at 10 K/ps from 1,900 to 700 K, at no pressure. 5 more of this film's cells were dropped for beginning to crystallise. r²SCAN relaxed the cells to zero pressure, though a cube keeps a shear stress of about 1 GPa, and aged them: it put a vacancy (neutral, and +2) or a proton at each O, or a hydride beside each metal atom, relaxed, undid that and relaxed again, and kept any form that was over 0.04 eV lower with no O–O or metal–metal bond. A wider search can still find lower ones. A sputtered or ALD film isn't made so, and its structure may differ.", "known_errors": "Against PySCF's r²SCAN with all electrons in 11 small molecules, the gradients at In, Ga and Zn were on average 10 to 12% too small with the usual potentials, and 2 to 4% with semicore ones, which free the next s and p shells. With either they were about 4% too small at O, and 3% too large at H. In four cells of amorphous InGaZnO₄, semicore potentials raised In's by 10%, Ga's by 9% and Zn's by 4%. No value here is corrected for that. In five defects' cells with the usual potentials, a cutoff of 600 eV or four k-points moved an element's in r²SCAN by under 1% on average. No larger cell was tried, and no second code has repeated a film.", "lab_check": "Against seven measured couplings of Zn, Ga and O in crystalline oxides and hydroxides, r²SCAN's median miss was 20%, which misses our bar of 15%, LAK's 20% and HSE06's 18%. r²SCAN's were 20 to 26% too small at three Ga, 43% at the one Zn, and up to 17% too large at three O. With semicore potentials, which we tried afterwards, its median miss was 18%. We found none at In or H, or in a film.", "series": "Quadrupole couplings: added H atoms in amorphous In–Zn oxide (In:Zn = 1:1)", "cell": {"name": "cell 3, site 90", "atoms_with_no_defect": "In36 Zn36 O90", "side_Å": 12.68, "film's_density_g/cm³": 6.32}, "charge": "−1", "hydrogen_is": "H on metal", "atoms_within_4_Å_of_the_defect_or_described_below,_by_their_numbers_in_this_cell,_xyz_in_Å": "H 162: 0.00 0.00 0.00; Zn 64: 0.36 1.68 -0.48; In 31: -0.77 -1.72 -0.43; Zn 58: -1.17 0.59 1.52; O 131: 0.59 1.64 1.52; O 117: -2.45 -0.64 0.42; O 129: 0.21 -2.31 1.38; O 143: -1.51 1.82 -1.33; O 90: 1.47 1.09 -2.04; O 88: 1.12 -2.21 -1.30; O 130: -1.46 -0.91 -2.26; Zn 66: 0.04 0.05 -3.00; In 0: 2.18 -2.08 0.74; Zn 46: 2.52 1.15 1.63; Zn 41: -2.94 0.31 -1.31; O 144: 3.26 -0.32 0.36; O 112: -0.98 -0.28 3.26; O 137: -2.52 1.99 1.69; O 86: 1.45 3.39 -0.59; In 34: 3.44 0.32 -1.76; Zn 44: -1.38 -2.18 3.03", "about_this_form": ["In r²SCAN this form's highest filled level lies over the conduction edge or within 0.3 eV of it, so in a larger cell the band may take its electrons.", "This form came from a search for H on metal, which usually isn't the lowest at this charge: in r²SCAN a hydroxyl beside a metal–metal bond is often lower."], "nuclei": [{"nucleus": "²H of atom 162", "is": "an H on metal", "neighbours_(and_how_many_O_each_metal_has)": "Zn at 1.78 Å (4 O), In at 1.93 Å (5 O), Zn at 2.01 Å (4 O); nearest O at 2.31 and 2.56 Å", "C_Q_MHz": {"r²SCAN": 0.051, "LAK": 0.053, "HSE06": 0.052}, "η": {"r²SCAN": 0.31, "LAK": 0.31, "HSE06": 0.32}}, {"nucleus": "¹⁷O of atom 131", "is": "the most changed O within 4 Å", "neighbours_(and_how_many_O_each_metal_has)": "Zn at 1.90 Å (4 O), Zn at 1.99 Å (4 O), Zn at 2.01 Å (4 O), Zn at 2.05 Å (4 O)", "from_the_defect_Å": 2.31, "in_the_perfect_film": "Zn at 1.93 Å (4 O), Zn at 1.96 Å (4 O), Zn at 2.01 Å (4 O), Zn at 2.04 Å (4 O)", "moved_from_there_Å": 0.23, "in_the_perfect_film_in_r²SCAN": {"C_Q_MHz": 2.43, "η": 0.27}, "C_Q_MHz": {"r²SCAN": -2.33, "LAK": -2.3, "HSE06": -2.42}, "η": {"r²SCAN": 0.98, "LAK": 0.91, "HSE06": 0.96}}, {"nucleus": "⁶⁷Zn of atom 64", "is": "the nearest metal to an H on metal", "neighbours": "O at 2.01, 2.01, 2.03 and 2.05 Å; H at 1.78 Å; nearest metal Zn at 2.72 Å", "from_the_defect_Å": 1.78, "in_the_perfect_film": "O at 1.93, 1.98, 1.98 and 1.98 Å; nearest metal Zn at 2.64 Å", "moved_from_there_Å": 0.17, "in_the_perfect_film_in_r²SCAN": {"C_Q_MHz": 19.1, "η": 0.4}, "C_Q_MHz": {"r²SCAN": 15.9, "LAK": 16.4, "HSE06": 16.6}, "η": {"r²SCAN": 0.26, "LAK": 0.23, "HSE06": 0.23}}], "other_atoms_within_4_Å": {"columns": "the atom (and its neighbours), its distance from the defect in Å, C_Q in MHz in the perfect film in r²SCAN, the same here in r²SCAN, LAK and HSE06, and η here in r²SCAN", "rows": ["In 31 (5 O and 1 H, was 5 O) 1.93 286 -126 -123 -133 0.86", "Zn 58 (4 O and 1 H, was 4 O) 2.01 -12.5 -7.8 -7.7 -7.6 0.81", "O 117 (InZn3) 2.56 -2.04 -1.86 -1.80 -1.86 0.93", "O 129 (In2Zn2, was In2Zn) 2.70 -3.65 -4.06 -3.90 -4.28 0.34", "O 143 (InZn3) 2.71 -2.11 2.09 1.98 2.16 0.52", "O 90 (InZn3) 2.74 -2.14 2.34 2.29 2.47 0.94", "O 88 (In4) 2.80 -1.95 -2.11 -1.97 -2.25 0.56", "O 130 (In2Zn2) 2.84 2.78 2.43 2.23 2.58 0.44", "Zn 66 (4 O) 3.00 -16.1 -18.0 -18.3 -18.8 0.36", "In 0 (5 O) 3.10 184 -179 -179 -192 0.98", "Zn 46 (4 O) 3.21 -15.0 14.5 14.9 15.0 0.94", "Zn 41 (5 O) 3.23 15.1 11.4 11.6 11.2 0.26", "O 144 (In3Zn) 3.29 -1.92 -2.26 -2.17 -2.38 0.30", "O 112 (InZn3) 3.41 -2.02 -1.92 -1.81 -2.06 0.54", "O 137 (In3Zn) 3.63 1.95 1.87 1.74 1.93 0.55", "O 86 (InZn3) 3.73 2.38 -2.24 -2.12 -2.33 0.96", "In 34 (6 O) 3.88 -102 -123 -122 -131 0.89", "Zn 44 (5 O) 3.98 19.1 -15.5 -15.8 -16.0 0.97"]}, "run_times": ["r²SCAN ground state, with core levels and field gradients, in VASP, 2 runs (162 to 163 atoms): 568 to 647 s each on 16 vCPUs (AMD EPYC, Intel Xeon).", "LAK ground state, with core levels and field gradients, in VASP (163 atoms): 990 s on 16 vCPUs (AMD EPYC).", "HSE06 ground state, with core levels and field gradients, in VASP (163 atoms): 2,062 s on 16 vCPUs (AMD EPYC)."]}